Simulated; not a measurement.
{"formula": "LiPaSn2S5", "space_group": "Cmc2_1", "property": "electric field gradients and quadrupole couplings", "method": {"name": "r²SCAN+rVV10", "program": "dft", "known_error": "In our tests on 74 crystals, 83 quadrupole couplings of various elements lay typically 10% from the measured ones, and within 25% four times in five, though small ones can be far off."}, "notes": ["The gradients are for atoms at rest. Vzz is the tensor's principal value of largest size. A coupling is the size of eQVzz/h, for the isotope's tabulated quadrupole moment Q (Stone, IAEA, INDC(NDS)-0833, 2021). A site's number counts its element's sites in the structure's order.", "Spin–orbit coupling is left out, which can move the gradients at and beside Pa and Sn. In our tests it moved some heavy elements' by next to nothing, and Bi's in Bi₂Se₃ by over half.", "The remaining notes are on the crystal's structure and ground state.", "Few compounds of Pa have been made, so a missing competing phase is likelier than usual.", "With spin–orbit coupling a gap in r²SCAN+rVV10 is usually too narrow, so it needn't be nearer the real one than the gap without."], "caution": "Some of these results are doubtful; see the notes after them.", "structure": {"cell": {"a": 3.996, "b": 17.241, "c": 12.752}, "sites": [["Li", "4a", 0, 0.0515, 0], ["Pa", "4a", 0, 0.2848, 0.4322], ["Sn", "4a", 0, 0.3962, 0.8083], ["Sn", "4a", 0, 0.4059, 0.1817], ["S", "4a", 0, 0.0037, 0.1762], ["S", "4a", 0, 0.1308, 0.4467], ["S", "4a", 0, 0.1964, 0.0625], ["S", "4a", 0, 0.2353, 0.7948], ["S", "4a", 0, 0.4348, 0.393]], "relaxed_in": "r²SCAN+rVV10", "starting_structure": "a calculated one from the Alexandria database"}, "values": {"sites": {"Li": {"Vzz_1e21_V_per_m2": -0.125, "asymmetry": 0.7, "Vzz_axis": "towards a neighbouring S", "isotope": "7Li", "quadrupole_coupling_size_MHz": 0.121, "highest_NQR_line_MHz": 0.065}, "Pa": {"Vzz_1e21_V_per_m2": null}, "Sn1": {"Vzz_1e21_V_per_m2": 7.52, "asymmetry": 0.47}, "Sn2": {"Vzz_1e21_V_per_m2": 15.1, "asymmetry": 0.71}, "S1": {"Vzz_1e21_V_per_m2": -8.68, "asymmetry": 0.7, "isotope": "33S", "quadrupole_coupling_size_MHz": 14.6, "highest_NQR_line_MHz": 7.85}, "S2": {"Vzz_1e21_V_per_m2": -6.18, "asymmetry": 0.32, "isotope": "33S", "quadrupole_coupling_size_MHz": 10.4, "highest_NQR_line_MHz": 5.28}, "S3": {"Vzz_1e21_V_per_m2": -1.32, "asymmetry": 0.95, "isotope": "33S", "quadrupole_coupling_size_MHz": 2.21, "highest_NQR_line_MHz": 1.26}, "S4": {"Vzz_1e21_V_per_m2": 4.51, "asymmetry": 0.1, "isotope": "33S", "quadrupole_coupling_size_MHz": 7.56, "highest_NQR_line_MHz": 3.79}, "S5": {"Vzz_1e21_V_per_m2": 5.4, "asymmetry": 0.62, "isotope": "33S", "quadrupole_coupling_size_MHz": 9.06, "highest_NQR_line_MHz": 4.81}}}, "ground_state": {"method": "r²SCAN+rVV10", "program": "dft", "energy_above_hull_meV_per_atom": 54, "magnetic_order": "none"}, "notes_on_the_results": {"notes": ["In 10²¹ V/m², Vzz comes out as +26.9 (asymmetry 0.60) at Pa. That isn't given as a value, since the f shell may be partly filled, and this calculation can't be relied on for which of its orbitals are filled.", "Where the asymmetry is near 1, Vzz's sign and axis say little.", "The remaining notes are on the crystal's structure and ground state.", "At its size, the gap in r²SCAN+rVV10 is typically 20 to 40% too narrow, by our tests, and can be under half the real one."]}, "run_times": {"this_property": ["r²SCAN+rVV10 single point with electric field gradients (18 atoms, 120 k-points): 25 s on 16 vCPUs (Intel Xeon)."]}}